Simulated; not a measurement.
{"material": "amorphous Sc₀.₆Ga₀.₄O₁.₅ on 4H-SiC", "family": "amorphous insulators on GaN and silicon carbide", "design": {"channel": "4H-SiC", "host": "Sc", "guest": "Ga", "share": 0.4, "nitrogen": 0}, "what": "one periodic stack of amorphous Sc₀.₆Ga₀.₄O₁.₅ and 4H-SiC(0001), with two interfaces", "formula": "Ga17Sc25C120H24O75Si120", "method": "Quenched from the melt with the learned potential PET-MAD, and partly relaxed in r²SCAN with the channel's inner planes held. The barriers use this stack's line-up, HSE06 edges for the channel, and dielectric-dependent PBE0 edges for the vibrating glass. The channel is two mirrored halves, whose backs are capped with hydrogen and face each other across a gap.", "check_against_measurements": {"summary": "Barriers for holes were compared with 18 photoemission values from three groups, mostly of simple oxides on GaN. A change of insulator within one group's values was 0.63 eV off, against 1.03 eV for predicting no change, but among the metal oxides alone it was hardly better than predicting no change. Barriers for electrons failed the same check (1.6 eV off, no better than no change), and oxynitrides, the interface's own dipole and the other properties are unchecked.", "properties": {"barrier for holes": {"bar": "missed, with an error in a change of 0.63 eV, where 0.5 was allowed and predicting no change gives 1.03", "least_change_taken_as_resolved": "0.65 eV"}}, "failed": {"barrier for electrons": "an error in a change of 1.63 eV, against a bar of 0.50 and 1.60 for predicting no change"}}, "known_limit": "Against 12 measured cases on GaN and SiC, ten of this method's conduction edges were within about 0.8 eV, as often high as low. MgO's was about 3 eV too low, and that of an oxide of Al and Ti 1.5 eV too high. So a change in the barrier for electrons between insulators was no better than predicting none.", "caveats": ["By our own rule, a cell is partly crystallised if its cations' strongest Bragg peak is over half a perfect crystal's. Glassy ones have 0.15 to 0.4 of it, and some lie between.", "The hybrid's gaps of these glasses can miss those of real films by about 2 eV either way. Silica's is 9.9 eV against a measured 8.9 (Afanas'ev and Stesmans, 2000), and MgO's barriers on GaN are 2.3 eV for holes and 0.1 for electrons, against a measured 1.2 and 2.8 (Supardan and colleagues, 2019)."], "quench_ps": 13.8, "partly_crystallised": false, "strongest_bragg_peak_of_the_cations": 0.316, "barriers_ev": {"electrons": 0.52, "holes": 1.778}, "r2scan_gap_at_one_k_point_ev": 2.145, "largest_force_left_ev_angstrom": 0.136, "structure_from_learned_potential": {"lattice_angstrom": [[9.228, 5.328, 0.0], [-9.228, 5.328, 0.0], [0.0, 0.0, 45.856]], "sites_fractional": [["Si", 0.0039, 0.5041, 0.598], ["Si", 0.1695, 0.8354, 0.5986], ["Si", 0.0006, 0.0011, 0.5993], ["Si", 0.1684, 0.3349, 0.5983], ["Si", 0.338, 0.6729, 0.5986], ["Si", 0.3329, 0.1655, 0.5993], ["Si", 0.5022, 0.5024, 0.5899], ["Si", 0.668, 0.8399, 0.5987], ["Si", 0.5034, 0.0025, 0.5976], ["Si", 0.6705, 0.335, 0.597], ["Si", 0.8395, 0.6728, 0.598], ["Si", 0.8369, 0.1691, 0.598], ["C", 0.1706, 0.6696, 0.5842], ["C", 0.3356, 0.0014, 0.5842], ["C", 0.1677, 0.1676, 0.5849], ["C", 0.3355, 0.5038, 0.5841], ["C", 0.5023, 0.8361, 0.5837], ["C", 0.5009, 0.3339, 0.5843], ["C", 0.6699, 0.6711, 0.5847], ["C", 0.8356, 0.0017, 0.5842], ["C", 0.6694, 0.1686, 0.5837], ["C", 0.8358, 0.5038, 0.584], ["C", 0.004, 0.8371, 0.5842], ["C", 0.0027, 0.3365, 0.5843], ["Si", 0.1674, 0.6677, 0.5431], ["Si", 0.3331, 0.9996, 0.5431], ["Si", 0.166, 0.1659, 0.5434], ["Si", 0.3328, 0.5007, 0.5421], ["Si", 0.5002, 0.8343, 0.5429], ["Si", 0.4997, 0.3324, 0.5421], ["Si", 0.6679, 0.6683, 0.5422], ["Si", 0.8338, 0.0006, 0.5431], ["Si", 0.6673, 0.1666, 0.5427], ["Si", 0.8344, 0.5008, 0.5429], ["Si", 0.0013, 0.8343, 0.5431], ["Si", 1.0, 0.3335, 0.5431], ["C", 0.1667, 0.5, 0.5291], ["C", 0.3333, 0.8333, 0.5291], ["C", 0.1667, 1.0, 0.5291], ["C", 0.3333, 0.3333, 0.5291], ["C", 0.5, 0.6667, 0.5291], ["C", 0.5, 0.1667, 0.5291], ["C", 0.6667, 0.5, 0.5291], ["C", 0.8333, 0.8333, 0.5291], ["C", 0.6667, 1.0, 0.5291], ["C", 0.8333, 0.3333, 0.5291], ["C", 0.0, 0.6667, 0.5291], ["C", 0.0, 0.1667, 0.5291], ["Si", 0.1667, 0.5, 0.4878], ["Si", 0.3333, 0.8333, 0.4878], ["Si", 0.1667, 1.0, 0.4878], ["Si", 0.3333, 0.3333, 0.4878], ["Si", 0.5, 0.6667, 0.4878], ["Si", 0.5, 0.1667, 0.4878], ["Si", 0.6667, 0.5, 0.4878], ["Si", 0.8333, 0.8333, 0.4878], ["Si", 0.6667, 1.0, 0.4878], ["Si", 0.8333, 0.3333, 0.4878], ["Si", 0.0, 0.6667, 0.4878], ["Si", 0.0, 0.1667, 0.4878], ["C", 0.1667, 0.6667, 0.474], ["C", 0.3333, 0.0, 0.474], ["C", 0.1667, 0.1667, 0.474], ["C", 0.3333, 0.5, 0.474], ["C", 0.5, 0.8333, 0.474], ["C", 0.5, 0.3333, 0.474], ["C", 0.6667, 0.6667, 0.474], ["C", 0.8333, 0.0, 0.474], ["C", 0.6667, 0.1667, 0.474], ["C", 0.8333, 0.5, 0.474], ["C", 0.0, 0.8333, 0.474], ["C", 0.0, 0.3333, 0.474], ["Si", 0.1667, 0.6667, 0.4329], ["Si", 0.3333, 0.0, 0.4329], ["Si", 0.1667, 0.1667, 0.4329], ["Si", 0.3333, 0.5, 0.4329], ["Si", 0.5, 0.8333, 0.4329], ["Si", 0.5, 0.3333, 0.4329], ["Si", 0.6667, 0.6667, 0.4329], ["Si", 0.8333, 0.0, 0.4329], ["Si", 0.6667, 0.1667, 0.4329], ["Si", 0.8333, 0.5, 0.4329], ["Si", 0.0, 0.8333, 0.4329], ["Si", 0.0, 0.3333, 0.4329], ["C", 1.0, 0.5, 0.4193], ["C", 0.1667, 0.8333, 0.4193], ["C", 0.0, 0.0, 0.4193], ["C", 0.1667, 0.3333, 0.4193], ["C", 0.3333, 0.6667, 0.4193], ["C", 0.3333, 0.1667, 0.4193], ["C", 0.5, 0.5, 0.4193], ["C", 0.6667, 0.8333, 0.4193], ["C", 0.5, 1.0, 0.4193], ["C", 0.6667, 0.3333, 0.4193], ["C", 0.8333, 0.6667, 0.4193], ["C", 0.8333, 0.1667, 0.4193], ["Si", 1.0, 0.5, 0.378], ["Si", 0.1667, 0.8333, 0.378], ["Si", 0.0, 0.0, 0.378], ["Si", 0.1667, 0.3333, 0.378], ["Si", 0.3333, 0.6667, 0.378], ["Si", 0.3333, 0.1667, 0.378], ["Si", 0.5, 0.5, 0.378], ["Si", 0.6667, 0.8333, 0.378], ["Si", 0.5, 1.0, 0.378], ["Si", 0.6667, 0.3333, 0.378], ["Si", 0.8333, 0.6667, 0.378], ["Si", 0.8333, 0.1667, 0.378], ["C", 0.1667, 0.6667, 0.3642], ["C", 0.3333, 0.0, 0.3642], ["C", 0.1667, 0.1667, 0.3642], ["C", 0.3333, 0.5, 0.3642], ["C", 0.5, 0.8333, 0.3642], ["C", 0.5, 0.3333, 0.3642], ["C", 0.6667, 0.6667, 0.3642], ["C", 0.8333, 0.0, 0.3642], ["C", 0.6667, 0.1667, 0.3642], ["C", 0.8333, 0.5, 0.3642], ["C", 0.0, 0.8333, 0.3642], ["C", 0.0, 0.3333, 0.3642], ["H", 0.1667, 0.6667, 0.3409], ["H", 0.3333, 0.0, 0.3409], ["H", 0.1667, 0.1667, 0.3409], ["H", 0.3333, 0.5, 0.3409], ["H", 0.5, 0.8333, 0.3409], ["H", 0.5, 0.3333, 0.3409], ["H", 0.6667, 0.6667, 0.3409], ["H", 0.8333, 0.0, 0.3409], ["H", 0.6667, 0.1667, 0.3409], ["H", 0.8333, 0.5, 0.3409], ["H", 0.0, 0.8333, 0.3409], ["H", 0.0, 0.3333, 0.3409], ["Si", 0.9975, 0.5034, 0.999], ["Si", 0.1655, 0.8351, 0.9999], ["Si", 0.9966, 0.0018, 0.0012], ["Si", 0.1629, 0.3345, 0.9999], ["Si", 0.3272, 0.6683, 0.9991], ["Si", 0.3319, 0.1687, 0.9999], ["Si", 0.5002, 0.5053, 0.9995], ["Si", 0.6639, 0.8339, 0.0001], ["Si", 0.4966, 0.0043, 0.9988], ["Si", 0.6652, 0.3349, 0.9994], ["Si", 0.83, 0.6646, 0.0001], ["Si", 0.8298, 0.1699, 0.0003], ["C", 0.1635, 0.6683, 0.0136], ["C", 0.3308, 0.002, 0.0133], ["C", 0.1651, 0.1682, 0.0138], ["C", 0.332, 0.5029, 0.0129], ["C", 0.4968, 0.8353, 0.0126], ["C", 0.498, 0.3366, 0.0131], ["C", 0.6652, 0.6684, 0.0134], ["C", 0.8295, 0.0009, 0.0141], ["C", 0.6624, 0.1676, 0.0136], ["C", 0.8317, 0.5003, 0.0139], ["C", 0.9979, 0.8336, 0.0134], ["C", 0.9984, 0.3369, 0.0132], ["Si", 0.1659, 0.6667, 0.0547], ["Si", 0.3331, 0.0004, 0.0547], ["Si", 0.1667, 0.1671, 0.0549], ["Si", 0.3332, 0.5006, 0.0545], ["Si", 0.4994, 0.8339, 0.0544], ["Si", 0.4996, 0.334, 0.0546], ["Si", 0.6663, 0.6667, 0.0549], ["Si", 0.8324, 0.0, 0.055], ["Si", 0.6657, 0.1666, 0.0547], ["Si", 0.8333, 0.4999, 0.0548], ["Si", 0.9997, 0.833, 0.0548], ["Si", 0.9998, 0.3343, 0.0546], ["C", 0.1667, 0.5, 0.0685], ["C", 0.3333, 0.8333, 0.0685], ["C", 0.1667, 1.0, 0.0685], ["C", 0.3333, 0.3333, 0.0685], ["C", 0.5, 0.6667, 0.0685], ["C", 0.5, 0.1667, 0.0685], ["C", 0.6667, 0.5, 0.0685], ["C", 0.8333, 0.8333, 0.0685], ["C", 0.6667, 1.0, 0.0685], ["C", 0.8333, 0.3333, 0.0685], ["C", 0.0, 0.6667, 0.0685], ["C", 0.0, 0.1667, 0.0685], ["Si", 0.1667, 0.5, 0.1098], ["Si", 0.3333, 0.8333, 0.1098], ["Si", 0.1667, 1.0, 0.1098], ["Si", 0.3333, 0.3333, 0.1098], ["Si", 0.5, 0.6667, 0.1098], ["Si", 0.5, 0.1667, 0.1098], ["Si", 0.6667, 0.5, 0.1098], ["Si", 0.8333, 0.8333, 0.1098], ["Si", 0.6667, 1.0, 0.1098], ["Si", 0.8333, 0.3333, 0.1098], ["Si", 0.0, 0.6667, 0.1098], ["Si", 0.0, 0.1667, 0.1098], ["C", 0.1667, 0.6667, 0.1236], ["C", 0.3333, 0.0, 0.1236], ["C", 0.1667, 0.1667, 0.1236], ["C", 0.3333, 0.5, 0.1236], ["C", 0.5, 0.8333, 0.1236], ["C", 0.5, 0.3333, 0.1236], ["C", 0.6667, 0.6667, 0.1236], ["C", 0.8333, 0.0, 0.1236], ["C", 0.6667, 0.1667, 0.1236], ["C", 0.8333, 0.5, 0.1236], ["C", 0.0, 0.8333, 0.1236], ["C", 0.0, 0.3333, 0.1236], ["Si", 0.1667, 0.6667, 0.1647], ["Si", 0.3333, 0.0, 0.1647], ["Si", 0.1667, 0.1667, 0.1647], ["Si", 0.3333, 0.5, 0.1647], ["Si", 0.5, 0.8333, 0.1647], ["Si", 0.5, 0.3333, 0.1647], ["Si", 0.6667, 0.6667, 0.1647], ["Si", 0.8333, 0.0, 0.1647], ["Si", 0.6667, 0.1667, 0.1647], ["Si", 0.8333, 0.5, 0.1647], ["Si", 0.0, 0.8333, 0.1647], ["Si", 0.0, 0.3333, 0.1647], ["C", 1.0, 0.5, 0.1783], ["C", 0.1667, 0.8333, 0.1783], ["C", 0.0, 0.0, 0.1783], ["C", 0.1667, 0.3333, 0.1783], ["C", 0.3333, 0.6667, 0.1783], ["C", 0.3333, 0.1667, 0.1783], ["C", 0.5, 0.5, 0.1783], ["C", 0.6667, 0.8333, 0.1783], ["C", 0.5, 1.0, 0.1783], ["C", 0.6667, 0.3333, 0.1783], ["C", 0.8333, 0.6667, 0.1783], ["C", 0.8333, 0.1667, 0.1783], ["Si", 1.0, 0.5, 0.2196], ["Si", 0.1667, 0.8333, 0.2196], ["Si", 0.0, 0.0, 0.2196], ["Si", 0.1667, 0.3333, 0.2196], ["Si", 0.3333, 0.6667, 0.2196], ["Si", 0.3333, 0.1667, 0.2196], ["Si", 0.5, 0.5, 0.2196], ["Si", 0.6667, 0.8333, 0.2196], ["Si", 0.5, 1.0, 0.2196], ["Si", 0.6667, 0.3333, 0.2196], ["Si", 0.8333, 0.6667, 0.2196], ["Si", 0.8333, 0.1667, 0.2196], ["C", 0.1667, 0.6667, 0.2334], ["C", 0.3333, 0.0, 0.2334], ["C", 0.1667, 0.1667, 0.2334], ["C", 0.3333, 0.5, 0.2334], ["C", 0.5, 0.8333, 0.2334], ["C", 0.5, 0.3333, 0.2334], ["C", 0.6667, 0.6667, 0.2334], ["C", 0.8333, 0.0, 0.2334], ["C", 0.6667, 0.1667, 0.2334], ["C", 0.8333, 0.5, 0.2334], ["C", 0.0, 0.8333, 0.2334], ["C", 0.0, 0.3333, 0.2334], ["H", 0.1667, 0.6667, 0.2567], ["H", 0.3333, 0.0, 0.2567], ["H", 0.1667, 0.1667, 0.2567], ["H", 0.3333, 0.5, 0.2567], ["H", 0.5, 0.8333, 0.2567], ["H", 0.5, 0.3333, 0.2567], ["H", 0.6667, 0.6667, 0.2567], ["H", 0.8333, 0.0, 0.2567], ["H", 0.6667, 0.1667, 0.2567], ["H", 0.8333, 0.5, 0.2567], ["H", 0.0, 0.8333, 0.2567], ["H", 0.0, 0.3333, 0.2567], ["O", 0.1525, 0.5431, 0.9058], ["Sc", 0.2245, 0.1617, 0.7076], ["Sc", 0.0145, 0.997, 0.837], ["Sc", 0.8691, 0.466, 0.8224], ["Sc", 0.8209, 0.5092, 0.6568], ["O", 0.5097, 0.0031, 0.6337], ["O", 0.7081, 0.4692, 0.7524], ["O", 0.7142, 0.0928, 0.8588], ["O", 0.0573, 0.6072, 0.8019], ["O", 0.8323, 0.8761, 0.8612], ["O", 0.1788, 0.0991, 0.7479], ["Sc", 0.989, 0.8392, 0.6673], ["O", 0.6487, 0.5071, 0.9108], ["O", 0.7305, 0.5545, 0.8108], ["Sc", 0.7336, 0.885, 0.7251], ["Ga", 0.1526, 0.6631, 0.9385], ["Ga", 0.1261, 0.5456, 0.7714], ["O", 0.8249, 0.3541, 0.6819], ["O", 0.4628, 0.0897, 0.755], ["Sc", 0.8302, 0.4644, 0.7174], ["O", 0.2982, 0.7129, 0.8533], ["O", 0.6587, 0.8289, 0.9636], ["O", 0.5923, 0.6573, 0.7383], ["O", 0.3365, 0.1766, 0.9634], ["O", 0.2819, 0.914, 0.7999], ["Ga", 0.8918, 0.2721, 0.7577], ["O", 0.7749, 0.2693, 0.7929], ["O", 0.3161, 0.6769, 0.9633], ["O", 0.9892, 0.375, 0.8457], ["O", 0.5431, 0.9031, 0.7341], ["O", 0.5, 0.1863, 0.8987], ["Sc", 0.301, 0.0963, 0.7824], ["O", 0.8439, 0.6828, 0.6333], ["Ga", 0.7333, 0.0982, 0.8175], ["O", 0.9527, 0.1194, 0.9049], ["O", 0.871, 0.1, 0.7443], ["O", 0.6713, 0.3417, 0.9644], ["O", 0.8248, 0.3546, 0.902], ["Sc", 0.9916, 0.839, 0.941], ["O", 0.522, 0.6955, 0.6872], ["Ga", 0.3288, 0.3418, 0.9489], ["O", 0.4787, 0.677, 0.9118], ["Sc", 0.3435, 0.0114, 0.6609], ["Ga", 0.3321, 0.6832, 0.8897], ["Ga", 0.9944, 0.4676, 0.8807], ["O", 0.18, 0.987, 0.6854], ["O", 0.4868, 0.2816, 0.7945], ["O", 0.6661, 0.9768, 0.9132], ["Sc", 0.683, 0.1815, 0.6609], ["O", 0.7218, 0.2455, 0.7357], ["O", 0.9867, 0.9968, 0.9655], ["Sc", 0.1653, 0.6627, 0.6628], ["Sc", 0.3489, 0.0336, 0.9297], ["O", 0.3446, 0.6802, 0.6342], ["O", 0.0799, 0.8688, 0.8531], ["Ga", 0.4895, 0.3587, 0.8907], ["O", 0.6648, 0.844, 0.6338], ["O", 0.679, 0.324, 0.846], ["O", 0.3629, 0.8323, 0.6813], ["O", 0.8257, 0.659, 0.9643], ["Ga", 0.6712, 0.2205, 0.879], ["Sc", 0.4321, 0.8928, 0.7751], ["Ga", 0.5242, 0.833, 0.6596], ["Sc", 0.1718, 0.7648, 0.8322], ["O", 0.1695, 0.3327, 0.9644], ["O", 0.1256, 0.1821, 0.8578], ["O", 0.705, 0.5269, 0.691], ["O", 0.1715, 0.8368, 0.6348], ["O", 0.1422, 0.1067, 0.8032], ["O", 0.0058, 0.5192, 0.6333], ["Sc", 0.087, 0.2906, 0.8239], ["Sc", 0.8375, 0.0272, 0.9411], ["O", 0.8149, 0.8077, 0.9176], ["O", 0.0807, 0.2047, 0.6883], ["O", 0.343, 0.1607, 0.6339], ["O", 0.9542, 0.5944, 0.8586], ["O", 0.69, 0.014, 0.6832], ["O", 0.6734, 0.334, 0.6323], ["Sc", 0.8959, 0.0644, 0.6663], ["O", 0.3134, 0.3108, 0.9099], ["O", 0.9834, 0.4641, 0.7435], ["O", 0.9935, 0.6611, 0.6829], ["O", 0.2047, 0.55, 0.6928], ["Ga", 0.1357, 0.152, 0.8967], ["O", 0.8669, 0.8954, 0.6917], ["Sc", 0.9933, 0.0537, 0.7696], ["O", 0.1654, 0.8361, 0.9634], ["Ga", 0.6306, 0.6557, 0.9295], ["O", 0.3001, 0.6849, 0.7578], ["O", 0.9877, 0.6749, 0.9165], ["O", 0.8515, 0.8462, 0.7613], ["Ga", 0.6242, 0.2799, 0.7684], ["O", 0.9988, 0.5193, 0.9629], ["Ga", 0.5664, 0.0765, 0.7201], ["Sc", 0.9123, 0.7404, 0.879], ["O", 0.8364, 0.1671, 0.6336], ["O", 0.8285, 0.1686, 0.9654], ["O", 0.458, 0.406, 0.855], ["Ga", 0.7833, 0.9927, 0.8818], ["O", 0.4979, 0.5093, 0.9624], ["O", 0.4813, 0.0026, 0.9628], ["O", 0.5877, 0.945, 0.8008], ["O", 0.9069, 0.0982, 0.8126], ["Ga", 0.5565, 0.5495, 0.7032], ["Sc", 0.4985, 0.8451, 0.9391], ["Sc", 0.2274, 0.3982, 0.6738], ["O", 0.5081, 0.1373, 0.6883], ["Ga", 0.5694, 0.3941, 0.8274], ["O", 0.3763, 0.3801, 0.6988], ["Sc", 0.8072, 0.4761, 0.9361], ["Sc", 0.3774, 0.7075, 0.7153], ["O", 0.182, 0.3504, 0.6328], ["Sc", 0.7148, 0.6393, 0.7707], ["O", 0.99, 0.9923, 0.635], ["O", 0.081, 0.3542, 0.7821], ["O", 0.3237, 0.8302, 0.9159], ["O", 0.155, 0.0026, 0.9138]]}, "structure_after_r2scan": {"lattice_angstrom": [[9.228, 5.328, 0.0], [-9.228, 5.328, 0.0], [0.0, 0.0, 45.856]], "sites_fractional": [["Si", 0.0029, 0.5007, 0.598], ["Si", 0.1689, 0.8328, 0.5987], ["Si", 0.9995, 0.9978, 0.5992], ["Si", 0.1677, 0.3322, 0.5981], ["Si", 0.3376, 0.6702, 0.5983], ["Si", 0.3325, 0.1629, 0.5995], ["Si", 0.5012, 0.4999, 0.5903], ["Si", 0.6672, 0.8368, 0.5987], ["Si", 0.5014, 0.9996, 0.5975], ["Si", 0.6701, 0.3329, 0.5972], ["Si", 0.8376, 0.6683, 0.5983], ["Si", 0.8361, 0.1657, 0.5981], ["C", 0.1697, 0.6671, 0.5843], ["C", 0.3344, 0.999, 0.5842], ["C", 0.1672, 0.165, 0.585], ["C", 0.3346, 0.5012, 0.5839], ["C", 0.5019, 0.834, 0.5837], ["C", 0.5004, 0.3317, 0.5845], ["C", 0.6692, 0.6687, 0.5848], ["C", 0.835, 0.999, 0.5842], ["C", 0.6685, 0.1662, 0.5839], ["C", 0.8351, 0.5009, 0.584], ["C", 0.0026, 0.8337, 0.5845], ["C", 0.0016, 0.3335, 0.5843], ["Si", 0.1674, 0.6673, 0.5432], ["Si", 0.3327, 0.9992, 0.5432], ["Si", 0.1659, 0.1653, 0.5436], ["Si", 0.3328, 0.5003, 0.5421], ["Si", 0.5002, 0.8339, 0.5429], ["Si", 0.4996, 0.3322, 0.5423], ["Si", 0.6677, 0.6677, 0.5423], ["Si", 0.8336, 0.0001, 0.5432], ["Si", 0.6674, 0.1663, 0.5429], ["Si", 0.8343, 0.5003, 0.543], ["Si", 0.0011, 0.8336, 0.5433], ["Si", 0.9998, 0.3328, 0.5432], ["C", 0.1667, 0.5, 0.5291], ["C", 0.3333, 0.8333, 0.5291], ["C", 0.1667, 1.0, 0.5291], ["C", 0.3333, 0.3333, 0.5291], ["C", 0.5, 0.6667, 0.5291], ["C", 0.5, 0.1667, 0.5291], ["C", 0.6667, 0.5, 0.5291], ["C", 0.8333, 0.8333, 0.5291], ["C", 0.6667, 1.0, 0.5291], ["C", 0.8333, 0.3333, 0.5291], ["C", 0.0, 0.6667, 0.5291], ["C", 0.0, 0.1667, 0.5291], ["Si", 0.1667, 0.5, 0.4878], ["Si", 0.3333, 0.8333, 0.4878], ["Si", 0.1667, 1.0, 0.4878], ["Si", 0.3333, 0.3333, 0.4878], ["Si", 0.5, 0.6667, 0.4878], ["Si", 0.5, 0.1667, 0.4878], ["Si", 0.6667, 0.5, 0.4878], ["Si", 0.8333, 0.8333, 0.4878], ["Si", 0.6667, 1.0, 0.4878], ["Si", 0.8333, 0.3333, 0.4878], ["Si", 0.0, 0.6667, 0.4878], ["Si", 0.0, 0.1667, 0.4878], ["C", 0.1667, 0.6667, 0.474], ["C", 0.3333, 0.0, 0.474], ["C", 0.1667, 0.1667, 0.474], ["C", 0.3333, 0.5, 0.474], ["C", 0.5, 0.8333, 0.474], ["C", 0.5, 0.3333, 0.474], ["C", 0.6667, 0.6667, 0.474], ["C", 0.8333, 0.0, 0.474], ["C", 0.6667, 0.1667, 0.474], ["C", 0.8333, 0.5, 0.474], ["C", 0.0, 0.8333, 0.474], ["C", 0.0, 0.3333, 0.474], ["Si", 0.1667, 0.6667, 0.4329], ["Si", 0.3333, 0.0, 0.4329], ["Si", 0.1667, 0.1667, 0.4329], ["Si", 0.3333, 0.5, 0.4329], ["Si", 0.5, 0.8333, 0.4329], ["Si", 0.5, 0.3333, 0.4329], ["Si", 0.6667, 0.6667, 0.4329], ["Si", 0.8333, 0.0, 0.4329], ["Si", 0.6667, 0.1667, 0.4329], ["Si", 0.8333, 0.5, 0.4329], ["Si", 0.0, 0.8333, 0.4329], ["Si", 0.0, 0.3333, 0.4329], ["C", 1.0, 0.5, 0.4193], ["C", 0.1667, 0.8333, 0.4193], ["C", 0.0, 0.0, 0.4193], ["C", 0.1667, 0.3333, 0.4193], ["C", 0.3333, 0.6667, 0.4193], ["C", 0.3333, 0.1667, 0.4193], ["C", 0.5, 0.5, 0.4193], ["C", 0.6667, 0.8333, 0.4193], ["C", 0.5, 1.0, 0.4193], ["C", 0.6667, 0.3333, 0.4193], ["C", 0.8333, 0.6667, 0.4193], ["C", 0.8333, 0.1667, 0.4193], ["Si", 1.0, 0.5, 0.378], ["Si", 0.1667, 0.8333, 0.378], ["Si", 0.0, 0.0, 0.378], ["Si", 0.1667, 0.3333, 0.378], ["Si", 0.3333, 0.6667, 0.378], ["Si", 0.3333, 0.1667, 0.378], ["Si", 0.5, 0.5, 0.378], ["Si", 0.6667, 0.8333, 0.378], ["Si", 0.5, 1.0, 0.378], ["Si", 0.6667, 0.3333, 0.378], ["Si", 0.8333, 0.6667, 0.378], ["Si", 0.8333, 0.1667, 0.378], ["C", 0.1667, 0.6667, 0.3642], ["C", 0.3333, 0.0, 0.3642], ["C", 0.1667, 0.1667, 0.3642], ["C", 0.3333, 0.5, 0.3642], ["C", 0.5, 0.8333, 0.3642], ["C", 0.5, 0.3333, 0.3642], ["C", 0.6667, 0.6667, 0.3642], ["C", 0.8333, 0.0, 0.3642], ["C", 0.6667, 0.1667, 0.3642], ["C", 0.8333, 0.5, 0.3642], ["C", 0.0, 0.8333, 0.3642], ["C", 0.0, 0.3333, 0.3642], ["H", 0.1667, 0.6667, 0.3409], ["H", 0.3333, 0.0, 0.3409], ["H", 0.1667, 0.1667, 0.3409], ["H", 0.3333, 0.5, 0.3409], ["H", 0.5, 0.8333, 0.3409], ["H", 0.5, 0.3333, 0.3409], ["H", 0.6667, 0.6667, 0.3409], ["H", 0.8333, 0.0, 0.3409], ["H", 0.6667, 0.1667, 0.3409], ["H", 0.8333, 0.5, 0.3409], ["H", 0.0, 0.8333, 0.3409], ["H", 0.0, 0.3333, 0.3409], ["Si", 0.9979, 0.5007, 0.9995], ["Si", 0.1654, 0.8324, 0.9999], ["Si", 0.9968, 0.9993, 0.001], ["Si", 0.1641, 0.3322, 0.9997], ["Si", 0.3278, 0.6656, 0.9994], ["Si", 0.3323, 0.1661, 0.0001], ["Si", 0.5006, 0.5029, 0.9996], ["Si", 0.665, 0.8332, 0.0004], ["Si", 0.4973, 0.0011, 0.999], ["Si", 0.6648, 0.3323, 0.9997], ["Si", 0.8297, 0.662, 0.9999], ["Si", 0.8309, 0.1682, 0.0003], ["C", 0.1639, 0.6663, 0.0137], ["C", 0.3312, 0.9997, 0.0132], ["C", 0.1653, 0.1658, 0.0136], ["C", 0.3325, 0.5007, 0.0129], ["C", 0.4972, 0.833, 0.0128], ["C", 0.4982, 0.3346, 0.0132], ["C", 0.6656, 0.6668, 0.0133], ["C", 0.8308, 1.0, 0.0141], ["C", 0.6631, 0.1655, 0.0136], ["C", 0.8315, 0.4982, 0.0139], ["C", 0.9979, 0.8314, 0.0132], ["C", 0.9994, 0.3348, 0.0132], ["Si", 0.166, 0.6664, 0.0548], ["Si", 0.333, 1.0, 0.0547], ["Si", 0.1665, 0.1665, 0.0548], ["Si", 0.3333, 0.5002, 0.0545], ["Si", 0.4995, 0.8334, 0.0545], ["Si", 0.4996, 0.3337, 0.0546], ["Si", 0.6662, 0.6663, 0.0548], ["Si", 0.8326, 0.9999, 0.055], ["Si", 0.6658, 0.1662, 0.0547], ["Si", 0.8332, 0.4995, 0.0548], ["Si", 0.9997, 0.8326, 0.0547], ["Si", 0.0, 0.3339, 0.0546], ["C", 0.1667, 0.5, 0.0685], ["C", 0.3333, 0.8333, 0.0685], ["C", 0.1667, 1.0, 0.0685], ["C", 0.3333, 0.3333, 0.0685], ["C", 0.5, 0.6667, 0.0685], ["C", 0.5, 0.1667, 0.0685], ["C", 0.6667, 0.5, 0.0685], ["C", 0.8333, 0.8333, 0.0685], ["C", 0.6667, 1.0, 0.0685], ["C", 0.8333, 0.3333, 0.0685], ["C", 0.0, 0.6667, 0.0685], ["C", 0.0, 0.1667, 0.0685], ["Si", 0.1667, 0.5, 0.1098], ["Si", 0.3333, 0.8333, 0.1098], ["Si", 0.1667, 1.0, 0.1098], ["Si", 0.3333, 0.3333, 0.1098], ["Si", 0.5, 0.6667, 0.1098], ["Si", 0.5, 0.1667, 0.1098], ["Si", 0.6667, 0.5, 0.1098], ["Si", 0.8333, 0.8333, 0.1098], ["Si", 0.6667, 1.0, 0.1098], ["Si", 0.8333, 0.3333, 0.1098], ["Si", 0.0, 0.6667, 0.1098], ["Si", 0.0, 0.1667, 0.1098], ["C", 0.1667, 0.6667, 0.1236], ["C", 0.3333, 0.0, 0.1236], ["C", 0.1667, 0.1667, 0.1236], ["C", 0.3333, 0.5, 0.1236], ["C", 0.5, 0.8333, 0.1236], ["C", 0.5, 0.3333, 0.1236], ["C", 0.6667, 0.6667, 0.1236], ["C", 0.8333, 0.0, 0.1236], ["C", 0.6667, 0.1667, 0.1236], ["C", 0.8333, 0.5, 0.1236], ["C", 0.0, 0.8333, 0.1236], ["C", 0.0, 0.3333, 0.1236], ["Si", 0.1667, 0.6667, 0.1647], ["Si", 0.3333, 0.0, 0.1647], ["Si", 0.1667, 0.1667, 0.1647], ["Si", 0.3333, 0.5, 0.1647], ["Si", 0.5, 0.8333, 0.1647], ["Si", 0.5, 0.3333, 0.1647], ["Si", 0.6667, 0.6667, 0.1647], ["Si", 0.8333, 0.0, 0.1647], ["Si", 0.6667, 0.1667, 0.1647], ["Si", 0.8333, 0.5, 0.1647], ["Si", 0.0, 0.8333, 0.1647], ["Si", 0.0, 0.3333, 0.1647], ["C", 1.0, 0.5, 0.1783], ["C", 0.1667, 0.8333, 0.1783], ["C", 0.0, 0.0, 0.1783], ["C", 0.1667, 0.3333, 0.1783], ["C", 0.3333, 0.6667, 0.1783], ["C", 0.3333, 0.1667, 0.1783], ["C", 0.5, 0.5, 0.1783], ["C", 0.6667, 0.8333, 0.1783], ["C", 0.5, 1.0, 0.1783], ["C", 0.6667, 0.3333, 0.1783], ["C", 0.8333, 0.6667, 0.1783], ["C", 0.8333, 0.1667, 0.1783], ["Si", 1.0, 0.5, 0.2196], ["Si", 0.1667, 0.8333, 0.2196], ["Si", 0.0, 0.0, 0.2196], ["Si", 0.1667, 0.3333, 0.2196], ["Si", 0.3333, 0.6667, 0.2196], ["Si", 0.3333, 0.1667, 0.2196], ["Si", 0.5, 0.5, 0.2196], ["Si", 0.6667, 0.8333, 0.2196], ["Si", 0.5, 1.0, 0.2196], ["Si", 0.6667, 0.3333, 0.2196], ["Si", 0.8333, 0.6667, 0.2196], ["Si", 0.8333, 0.1667, 0.2196], ["C", 0.1667, 0.6667, 0.2334], ["C", 0.3333, 0.0, 0.2334], ["C", 0.1667, 0.1667, 0.2334], ["C", 0.3333, 0.5, 0.2334], ["C", 0.5, 0.8333, 0.2334], ["C", 0.5, 0.3333, 0.2334], ["C", 0.6667, 0.6667, 0.2334], ["C", 0.8333, 0.0, 0.2334], ["C", 0.6667, 0.1667, 0.2334], ["C", 0.8333, 0.5, 0.2334], ["C", 0.0, 0.8333, 0.2334], ["C", 0.0, 0.3333, 0.2334], ["H", 0.1667, 0.6667, 0.2567], ["H", 0.3333, 0.0, 0.2567], ["H", 0.1667, 0.1667, 0.2567], ["H", 0.3333, 0.5, 0.2567], ["H", 0.5, 0.8333, 0.2567], ["H", 0.5, 0.3333, 0.2567], ["H", 0.6667, 0.6667, 0.2567], ["H", 0.8333, 0.0, 0.2567], ["H", 0.6667, 0.1667, 0.2567], ["H", 0.8333, 0.5, 0.2567], ["H", 0.0, 0.8333, 0.2567], ["H", 0.0, 0.3333, 0.2567], ["O", 0.1497, 0.5296, 0.9075], ["Sc", 0.2063, 0.1432, 0.7101], ["Sc", 0.0174, 0.9649, 0.8387], ["Sc", 0.864, 0.4349, 0.823], ["Sc", 0.823, 0.5015, 0.6582], ["O", 0.5045, 0.998, 0.6335], ["O", 0.689, 0.4183, 0.7533], ["O", 0.7205, 0.0634, 0.8582], ["O", 0.0523, 0.5792, 0.8028], ["O", 0.8287, 0.8448, 0.8608], ["O", 0.1814, 0.0845, 0.7511], ["Sc", 0.9919, 0.8319, 0.6663], ["O", 0.6536, 0.4968, 0.91], ["O", 0.7208, 0.511, 0.8103], ["Sc", 0.735, 0.8485, 0.7268], ["Ga", 0.1532, 0.6557, 0.9393], ["Ga", 0.1227, 0.5194, 0.7721], ["O", 0.826, 0.338, 0.6812], ["O", 0.4612, 0.0436, 0.755], ["Sc", 0.8155, 0.4202, 0.7187], ["O", 0.2877, 0.6816, 0.8541], ["O", 0.6628, 0.8328, 0.964], ["O", 0.5834, 0.6203, 0.7381], ["O", 0.3376, 0.1714, 0.9636], ["O", 0.3063, 0.8754, 0.8015], ["Ga", 0.8943, 0.237, 0.7586], ["O", 0.7736, 0.2295, 0.7935], ["O", 0.3176, 0.6723, 0.9637], ["O", 0.9871, 0.3503, 0.8483], ["O", 0.5471, 0.868, 0.7333], ["O", 0.5046, 0.1675, 0.9002], ["Sc", 0.2969, 0.0406, 0.7823], ["O", 0.8402, 0.6719, 0.6338], ["Ga", 0.7433, 0.0618, 0.8174], ["O", 0.9577, 0.0998, 0.9033], ["O", 0.8737, 0.0621, 0.7471], ["O", 0.6681, 0.3358, 0.9647], ["O", 0.823, 0.3333, 0.9035], ["Sc", 0.9906, 0.8324, 0.9405], ["O", 0.51, 0.6628, 0.6854], ["Ga", 0.3296, 0.3344, 0.9486], ["O", 0.4811, 0.6686, 0.912], ["Sc", 0.3429, 0.0069, 0.6613], ["Ga", 0.3282, 0.6681, 0.8909], ["Ga", 0.9918, 0.4473, 0.8823], ["O", 0.1787, 0.9795, 0.6863], ["O", 0.4772, 0.2272, 0.7964], ["O", 0.6695, 0.9734, 0.9126], ["Sc", 0.6768, 0.1716, 0.6594], ["O", 0.7219, 0.2046, 0.7358], ["O", 0.9857, 0.9908, 0.9652], ["Sc", 0.1652, 0.653, 0.6623], ["Sc", 0.3497, 0.0233, 0.931], ["O", 0.3453, 0.6768, 0.6339], ["O", 0.0815, 0.8409, 0.8581], ["Ga", 0.4962, 0.3392, 0.891], ["O", 0.6653, 0.8406, 0.6341], ["O", 0.6784, 0.2896, 0.8473], ["O", 0.3631, 0.8174, 0.6824], ["O", 0.8251, 0.6534, 0.9641], ["Ga", 0.6743, 0.1881, 0.8805], ["Sc", 0.4474, 0.8547, 0.7754], ["Ga", 0.5179, 0.813, 0.6597], ["Sc", 0.1685, 0.7426, 0.8325], ["O", 0.1727, 0.3298, 0.9641], ["O", 0.1426, 0.1629, 0.8556], ["O", 0.6995, 0.4988, 0.693], ["O", 0.1716, 0.8326, 0.635], ["O", 0.1008, 0.9565, 0.8017], ["O", 0.0046, 0.512, 0.6334], ["Sc", 0.0882, 0.2769, 0.8264], ["Sc", 0.8416, 0.0277, 0.941], ["O", 0.809, 0.7981, 0.9174], ["O", 0.0629, 0.1829, 0.6889], ["O", 0.3424, 0.156, 0.6343], ["O", 0.9421, 0.5632, 0.8592], ["O", 0.6773, 0.9976, 0.6827], ["O", 0.673, 0.3308, 0.6326], ["Sc", 0.8805, 0.0426, 0.6659], ["O", 0.3196, 0.3002, 0.9096], ["O", 0.9759, 0.4302, 0.745], ["O", 0.9966, 0.6562, 0.682], ["O", 0.1952, 0.5319, 0.6921], ["Ga", 0.144, 0.1397, 0.8955], ["O", 0.8589, 0.8742, 0.6912], ["Sc", 0.9871, 0.9977, 0.7717], ["O", 0.1646, 0.8305, 0.9633], ["Ga", 0.6289, 0.6408, 0.9292], ["O", 0.2979, 0.6525, 0.7574], ["O", 0.9851, 0.6628, 0.9171], ["O", 0.8432, 0.7972, 0.7592], ["Ga", 0.6165, 0.2296, 0.7688], ["O", 0.9985, 0.5137, 0.9634], ["Ga", 0.5715, 0.0397, 0.7171], ["Sc", 0.9017, 0.708, 0.8795], ["O", 0.8331, 0.1579, 0.6336], ["O", 0.831, 0.1673, 0.9652], ["O", 0.4585, 0.3747, 0.8548], ["Ga", 0.7827, 0.9607, 0.8825], ["O", 0.4987, 0.5039, 0.9621], ["O", 0.4826, 0.9949, 0.963], ["O", 0.6122, 0.9032, 0.7993], ["O", 0.9281, 0.0764, 0.8131], ["Ga", 0.5459, 0.5189, 0.7024], ["Sc", 0.5015, 0.8379, 0.9393], ["Sc", 0.2117, 0.3746, 0.6741], ["O", 0.5092, 0.1214, 0.6891], ["Ga", 0.5634, 0.3492, 0.8277], ["O", 0.3605, 0.3554, 0.6994], ["Sc", 0.8085, 0.4628, 0.9367], ["Sc", 0.3714, 0.6791, 0.7146], ["O", 0.1803, 0.3462, 0.6327], ["Sc", 0.7014, 0.5933, 0.7703], ["O", 0.9874, 0.985, 0.6349], ["O", 0.0852, 0.3335, 0.7843], ["O", 0.3233, 0.818, 0.9162], ["O", 0.1597, 0.9941, 0.9146]]}, "definitions": "The barrier for holes is the channel's valence edge less the insulator's, and that for electrons is the insulator's conduction edge less the channel's. By our own rule, the glass's valence edge passes over one filled level for every 20 anions, which in oxides usually puts it 0.2 to 0.7 eV under the highest, and with nitrogen can put it further. Its conduction edge passes over up to as many empty levels that are spread over fewer than ten atoms.", "run_times": ["r²SCAN and HSE06 on the channel's crystal (8 atoms): 8 s on 16 vCPUs (Intel Xeon).", "melt, quench and vibrations of the glass with PET-MAD, 6 runs (115 atoms): 1,354 to 2,599 s each on 4 vCPUs (AMD EPYC, Intel Xeon).", "r²SCAN relaxation of the glass in the DFT code, 6 runs (115 atoms): 100 to 635 s each on 16 vCPUs (AMD EPYC, Intel Xeon).", "levels of the glass in the DFT code, once with HSE06 and twice with dielectric-dependent PBE0, 6 runs (115 atoms): 388 to 642 s each on 16 vCPUs (AMD EPYC).", "melt and quench of the insulator on the channel with PET-MAD, 10 runs (285 atoms): 927 to 1,971 s each on 16 vCPUs (AMD EPYC, Intel Xeon).", "r²SCAN relaxation of the stack in the DFT code, 10 runs (381 atoms): 204 to 330 s each on 16 vCPUs (AMD EPYC, Intel Xeon)."]}